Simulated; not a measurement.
{"formula": "YAuZn", "space_group": "P6_3/mmc", "property": "Bader charges", "method": {"name": "r²SCAN, with Bader's analysis of the density", "program": "our DFT code", "known_error": "In our tests on over 100 crystals, our DFT code's and VASP's mean charges of an element differed by 0.01 e in the median, and by about 0.3 e at most, in perchlorates, where our DFT code's match a calculation with all the electrons."}, "notes": ["A Bader charge is not an oxidation state: in a salt it's usually smaller, and in an alloy it also counts how the atoms share the space.", "Our own script averages the atoms' charges, and gives any maximum of the density on a bond between two like atoms of a non-metal or metalloid to those atoms.", "Electrons between the atoms, as in an electride, count as an atom's unless the density has a maximum there.", "The values leave out spin–orbit coupling."], "caution": "The crystal's structure or ground state is in some doubt; see the notes after the results.", "structure": {"cell": {"a": 4.518, "c": 6.974}, "sites": [["Y", "2a", 0, 0, 0], ["Au", "2c", "1/3", "2/3", 0.25], ["Zn", "2d", "1/3", "2/3", 0.75]], "relaxed_in": "r²SCAN", "starting_structure": "a calculated one from the Alexandria database"}, "values": {"mean_charges_e": {"Y": 1.76, "Au": -1.6, "Zn": -0.16}, "mean_basin_volumes_Å3": {"Y": 15.5, "Au": 28.8, "Zn": 17.3}}, "ground_state": {"method": "r²SCAN", "program": "our DFT code", "energy_above_hull_meV_per_atom": 10, "magnetic_order": "none"}, "notes_on_the_results": {"notes": ["The remaining notes are on the crystal's structure and ground state.", "The crystal lies 10 meV per atom above another structure of this formula, one built by analogy with a form of CeAuZn, in space group Pnma."]}, "run_times": {"this_property": ["Our DFT code, r²SCAN single point with Bader charges (6 atoms, 847 k-points): 20 s on 4 vCPUs (Intel Xeon)."]}}